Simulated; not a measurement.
{"formula": "La3Pd2Au", "space_group": "R-3c", "property": "electric field gradients and quadrupole couplings", "method": {"name": "r²SCAN", "program": "our DFT code", "known_error": "These runs use's own PAW data, which differ from the ground state's."}, "notes": ["The gradients are for atoms at rest. Vzz is the tensor's principal value of largest size. A coupling is the size of eQVzz/h, for the isotope's tabulated quadrupole moment Q (Stone, IAEA, INDC(NDS)-0833, 2021).", "Spin–orbit coupling is left out, which can move the gradients at and beside Au. In our tests it moved some heavy elements' by next to nothing, and Bi's in Bi₂Se₃ by over half."], "caution": "Some of these results are doubtful; see the notes after them.", "values": {"sites": {"La": {"Vzz_1e21_V_per_m2": -4.58, "asymmetry": 0.81, "isotope": "139La", "quadrupole_coupling_size_MHz": 22.8, "highest_NQR_line_MHz": 4.55}, "Pd": {"Vzz_1e21_V_per_m2": -8.07, "asymmetry": 0.0, "isotope": "105Pd", "quadrupole_coupling_size_MHz": 129, "highest_NQR_line_MHz": 38.6}, "Au": {"Vzz_1e21_V_per_m2": -23.1, "asymmetry": 0.0, "Vzz_axis": "along c (towards a neighbouring Pd)", "isotope": "197Au", "quadrupole_coupling_size_MHz": 305, "highest_NQR_line_MHz": 152}}}, "structure": {"cell": {"a": 7.707, "c": 19.823}, "sites": [["La", "18e", 0.2986, 0, 0.25], ["Pd", "12c", 0, 0, 0.1468], ["Au", "6b", 0, 0, 0]], "relaxed_in": "r²SCAN", "starting_structure": "a calculated one from the Alexandria database"}, "ground_state": {"method": "r²SCAN", "program": "our DFT code", "energy_above_hull_meV_per_atom": 102, "magnetic_order": "none"}, "notes_on_the_results": {"notes": ["By Löwdin's projections in our DFT code, Au's d orbitals hold 9.60 electrons, and dxy + dx²−y² − (dxz + dyz)/2 − dz² is 0.00, with z along the axis of Vzz. These counts move charge from anions to cations, so they compare only between sites with like neighbours, and to about 0.03 electron. A positive imbalance makes Vzz more positive, but uneven p orbitals, which aren't counted, often outweigh it.", "The gradient at Pd is what is left of large parts that cancel. In our repeats of gradients over 0.3 × 10²¹ V/m² that passed our other checks, our DFT code's and VASP's sizes differed by over a quarter at 3 of 36 sites of Pd.", "The gradient at Au is less sure than the known error says. Those of linear gold(I) were 11 to 38% too small, and those of square-planar gold(III) up to 1.9 mm/s off, most of all where the measured one is near zero.", "At La and Pd, a coarser mesh of k-points may change the gradient by up to a quarter, or by 0.04 × 10²¹ V/m² where it is small.", "Where the asymmetry is near 1, Vzz's sign and axis say little."]}, "run_times": {"this_property": ["Our DFT code, r²SCAN single point with electric field gradients (12 atoms, 700 k-points): 2.7 min on 4 vCPUs (Intel Xeon).", "Our DFT code, r²SCAN single point with electric field gradients on a coarser k-mesh as a check (12 atoms, 320 k-points): 70 s on 4 vCPUs (Intel Xeon).", "Our DFT code, r²SCAN single point (12 atoms, 320 k-points): 74 s on 4 vCPUs (Intel Xeon).", "Together these used 21 vCPU-minutes."]}}